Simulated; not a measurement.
{"formula": "Ba3InBi3", "space_group": "Cmce", "property": "effective masses", "method": {"name": "r²SCAN+rVV10 without spin–orbit coupling or phonons, as the bare bands' conductivity masses, averaged over each edge's carriers at 300 K", "program": "The DFT code and BoltzTraP2 26.3.1", "known_error": "In our tests on two lead chalcogenides, of whose gaps spin–orbit coupling takes much, masses without it were about four times the measured ones or more."}, "notes": ["A carrier's mass is the harmonic mean over directions.", "The distance to the next band is the least at one k-point, among the states within 0.1 eV of the edge.", "The remaining notes are on the crystal's structure and ground state.", "The ground state's band edges weren't searched for again with spin–orbit coupling, so its gap with that may be too wide. The ground state's two gaps alone don't show whether spin–orbit coupling has inverted the bands.", "Without spin–orbit coupling, the gap in r²SCAN+rVV10 of a compound of Pb, Bi or Po can be far wider than the real one, as it is in PbTe and Bi₂Te₃.", "With spin–orbit coupling a gap in r²SCAN+rVV10 is usually too narrow, unless the bands are inverted, so it needn't be nearer the real one than the gap without."], "caution": "Some of these results are doubtful; see the notes after them.", "values": {"electron_mass_mₑ": 0.45, "electron_masses_by_direction_mₑ": {"along c": 0.37, "along b": 0.48, "along a": 0.52}, "electron_density_of_states_mass_mₑ": 0.42, "effective_density_of_conduction_states_at_300_K_per_cm3": 6.8e+18, "conduction_bottom_at": "Γ", "distance_to_the_next_conduction_band_eV": 0.35, "hole_mass_mₑ": 0.41, "hole_masses_by_direction_mₑ": {"along c": 0.21, "along b": 0.69, "along a": 0.98}, "hole_density_of_states_mass_mₑ": 0.5, "effective_density_of_valence_states_at_300_K_per_cm3": 8.9e+18, "valence_top_at": "Γ", "distance_to_the_next_valence_band_eV": 0.01}, "structure": {"cell": {"a": 21.884, "b": 7.394, "c": 14.504}, "sites": [["Ba", "8f", 0, 0.195, 0.1431], ["Ba", "16g", 0.1749, 0.2007, 0.8719], ["In", "8d", 0.4126, 0, 0], ["Bi", "8f", 0, 0.2164, 0.3893], ["Bi", "16g", 0.1622, 0.2173, 0.6256]], "relaxed_in": "r²SCAN+rVV10", "starting_structure": "a calculated one from the Alexandria database"}, "ground_state": {"method": "r²SCAN+rVV10", "program": "dft", "energy_above_hull_meV_per_atom": 5, "magnetic_order": "none"}, "notes_on_the_results": {"notes": ["Spin–orbit coupling, which is left out, takes much of HSE06's gap, so the real masses may be far from these, and even several times lighter.", "With spin–orbit coupling HSE06 leaves little or no gap, so the real crystal may be a semimetal without these band edges.", "The remaining notes are on the crystal's structure and ground state.", "The crystal lies 5 meV per atom above another structure of this formula, one built by analogy with a form of Ba₃InAs₃, in space group Pnma."]}, "run_times": {"this_property": ["r²SCAN+rVV10 single point with band energies, 6 runs (28 atoms, 24 k-points): from 21 s (bands at 17 k-points) to 2.2 min (bands at 320 k-points) on 16 vCPUs (AMD EPYC), summing to 9.0 min.", "BoltzTraP2, band interpolation and Boltzmann transport (28 atoms, 10 bands, 362 irreducible k-points): 3 s on 4 vCPUs (AMD EPYC).", "Together these used 2.4 vCPU-hours."]}}